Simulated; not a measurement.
{"formula": "FeTi2O5", "space_group": "Cmcm", "property": "effective masses", "method": {"name": "r²SCAN+U without spin–orbit coupling or phonons, as the bare bands' conductivity masses, averaged over each edge's carriers at 300 K", "program": "The DFT code and BoltzTraP2 26.3.1"}, "notes": ["A carrier's mass is the harmonic mean over directions.", "The distance to the next band is the least at one k-point, among the states within 0.1 eV of the edge.", "The masses are averaged over magnetic domains.", "The moments are held in their order, which a real crystal may have lost at 300 K. Another order, even of nearly the same energy, can halve or double a heavy mass.", "Values are capped at 50 mₑ. A heavier mass is only rough, and the interpolation's noise can make it far too light.", "These masses can depend strongly on the U, and with the same U two codes differed by a quarter in one of our tests. Real carriers in such a crystal may hop as small polarons, which are left out.", "The remaining notes are on the crystal's structure and ground state.", "In our tests on oxides, the gap in r²SCAN with a U missed measured ones by 0.5 eV on average, and was about as often too wide as too narrow.", "r²SCAN+U can choose the wrong magnetic order, or give one to a crystal that really has none."], "caution": "Some of these results are doubtful; see the notes after them.", "structure": {"cell": {"a": 3.739, "b": 9.825, "c": 10.13}, "sites": [["Fe", "4c", 0, 0.1917, 0.25], ["Ti", "8f", 0, 0.1338, 0.5666], ["O", "4c", 0, 0.7939, 0.25], ["O", "8f", 0, 0.0455, 0.1116], ["O", "8f", 0, 0.3137, 0.0583]], "relaxed_in": "r²SCAN+U (U = 2.5 eV on Fe and 1.4 eV on Ti)", "starting_structure": "a calculated one from the Materials Project"}, "values": {"electron_mass_mₑ": 3.0, "electron_masses_by_direction_mₑ": {"along a": 1.3, "along c": 3.9, "along b": "over 50"}, "electron_density_of_states_mass_mₑ": 5.0, "effective_density_of_conduction_states_at_300_K_per_cm3": 2.8e+20, "distance_to_the_next_conduction_band_of_its_spin_eV": 0.02, "hole_mass_mₑ": 24, "hole_masses_by_direction_mₑ": {"along c": 15, "along b": 25, "along a": 45}, "hole_density_of_states_mass_mₑ": 12, "effective_density_of_valence_states_at_300_K_per_cm3": 9.9e+20, "distance_to_the_next_valence_band_of_its_spin_eV": 0.0}, "ground_state": {"method": "r²SCAN+U", "program": "dft", "energy_above_hull_meV_per_atom": 2, "magnetic_order": "antiferromagnetic"}, "notes_on_the_results": {"notes": ["Electrons: 1.34 mₑ along a, 3.93 along c and 73 along b, with a harmonic mean of 2.96. Their density-of-states mass, with all bands and valleys, is 5.04 mₑ. At the edge's own wavevector, the next band of its spin lies 0.37 eV higher. Among the states within 0.1 eV of the edge, that vertical distance falls to about 0.02 eV.", "The magnetic cell is twice as large as the crystal's primitive cell. That folds the bands, so the next band can be the same one, brought from another wavevector."], "on_the_method": {"known_error": "We have no test on magnets or on bands as narrow as its holes', whose masses depend strongly on the functional and the U, and whose real carriers often hop as small polarons."}}, "run_times": {"this_property": ["r²SCAN+U single point with band energies, 7 runs (32 atoms, 96 k-points, spin-polarised): from 45 s (bands at 52 k-points) to 2.8 min (bands at 320 k-points) on 16 vCPUs (AMD EPYC), summing to 11 min.", "BoltzTraP2, band interpolation and Boltzmann transport (32 atoms, 12 bands, 608 irreducible k-points): 14 s on 4 vCPUs (AMD EPYC).", "Together these used 3.0 vCPU-hours."]}}